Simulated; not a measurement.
{"formula": "LaPdBi", "space_group": "F-43m", "property": "the elastic constants, and the bulk, shear and Young's moduli", "method": {"name": "small strains, starting from the crystal as relaxed in revTPSS", "program": "VASP 6.6.1", "run_in": "revTPSS", "as_run": ["VASP strained the relaxed crystal, in revTPSS."], "in_general": "The cell is strained slightly along each independent direction, its atoms are relaxed, and the elastic constants are read from the stresses, in the ground state's own method and magnetic order. The moduli are Hill's means for a dense polycrystal at 0 K. They say how a perfect crystal gives at first, and nothing of when it yields or breaks. Our DFT code, VASP or ABINIT gives the forces and stresses, and our own scripts fit the constants to them. Outside our DFT code they also relax the atoms, and they correct VASP's stress for its cutoff."}, "notes": ["VASP strained the relaxed crystal, in revTPSS."], "structure": {"cell": {"a": 6.868}, "sites": [["La", "4a", 0, 0, 0], ["Pd", "4c", 0.25, 0.25, 0.25], ["Bi", "4b", 0.5, 0.5, 0.5]], "relaxed_in": "revTPSS", "starting_structure": "a calculated one from the Materials Project"}, "values": {"bulk_modulus_in_GPa": 78, "shear_modulus_in_GPa": 36, "Young's_modulus_in_GPa": 94}, "notes_on_the_results": {"notes": ["Elastic constants in GPa (atoms relaxed under strains of about 1%): C₁₁ = 141, C₁₂ = 46.9, C₄₄ = 30.6.", "A polycrystal, by Hill's mean: bulk modulus 78.2 GPa, shear modulus 36.3 GPa, Young's modulus 94.4 GPa, Poisson's ratio 0.30."]}, "run_times": {"this_calculation": ["The learned potential PET-OMat, finite-difference Hessian to precondition DFT's relaxation, 2 runs (3 atoms): 10 s each on 4 vCPUs (AMD EPYC).", "VASP, revTPSS relaxation in a fixed cell for the elastic constants, 2 runs (3 atoms, 15×15×15 k-mesh, 2 steps): 8.8 to 12 min each on 16 vCPUs.", "Together these used 5.7 vCPU-hours."]}}